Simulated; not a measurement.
{"formula": "BaCu2GeS4", "space_group": "P3_121", "property": "relaxed structure and ground state", "method": {"name": "r²SCAN", "program": "VASP 6.6.1", "in_general": "The crystal is relaxed with density functional theory in VASP, a plane-wave PAW code, using r²SCAN, a meta-GGA functional, with spin. DFT starts from a learned potential's guess (PET-MAD or PET-OMat) where that lies near the starting structure, and from the starting structure too where the guess goes far. A few collinear magnetic orders are tried wherever a moment survives, and the relaxation keeps the starting symmetry unless such an order lowers it. All this is at 0 K, for perfectly ordered crystals, without zero-point energy, spin–orbit coupling, a Hubbard U or long-range dispersion forces. VASP gives the energies, forces and stresses, and our own optimiser moves the atoms and the cell, with the stress corrected for the finite cutoff."}, "values": {"volume_Å3_per_atom": 21.6, "density_g_per_cm3": 4.47, "formation_energy_eV_per_atom": -0.971, "cohesive_energy_eV_per_atom": 4.15, "band_gap_eV": 1.43, "least_direct_gap_eV": 1.43, "magnetic_order": "none"}, "structure": {"cell": {"a": 6.227, "c": 15.438}, "sites": [["Ba", "3a", 0.4314, 0, "1/3"], ["Cu", "6c", 0.0677, 0.4212, 0.4221], ["Ge", "3b", 0.2895, 0, "5/6"], ["S", "6c", 0.0464, 0.5316, 0.0527], ["S", "6c", 0.0942, 0.7628, 0.498]], "relaxed_in": "r²SCAN", "starting_structure": "a measured one from the Crystallography Open Database", "before_relaxation": {"space_group": "P3_1", "cell": {"a": 6.215, "c": 15.534}, "sites": [["Ba", "3a", 0, 0.4363, 0], ["Cu", "3a", 0.0746, 0.4109, 0.7561], ["Cu", "3a", 0.4083, 0.075, 0.9097], ["Ge", "3a", 0, 0.286, 0.4991], ["S", "3a", 0.0379, 0.5199, 0.3892], ["S", "3a", 0.0931, 0.7626, 0.8316], ["S", "3a", 0.3298, 0.2375, 0.5051], ["S", "3a", 0.5166, 0.037, 0.2816]]}}, "measured": ["Measured at an unlisted temperature, in space group P3_1: a = 6.215 Å and c = 15.534 Å (Zeitschrift für Naturforschung B 34, 386, 1979; COD 7221250). The relaxed volume is 0.2% smaller. The relaxed crystal is more symmetric than the measured one: its cell's shape differs by strains of up to 0.5%, and its atoms are displaced by up to 0.12 Å."], "notes_on_the_results": {"notes": ["Relaxed BaCu₂GeS₄: space group P3_121, 24 atoms in the primitive cell, 21.60 Å³ per atom, 4.47 g/cm³", "The crystal began in space group P3_1 with 24 atoms in the primitive cell, and ended within 0.03 Å of this higher symmetry.", "Neighbours: Ba has 8 S at 3.15 to 3.25 Å. Cu has 4 S (2 at 2.33, 1 at 2.36 and 1 at 2.39 Å) [CuS₄, with angles of 96 to 131°]. Ge has 4 S at 2.24 Å [GeS₄ tetrahedron, angles 105 to 116°]. S1 has 1 Ge at 2.24 Å, 2 Cu at 2.33 and 2.39 Å and 2 Ba at 3.20 and 3.25 Å. S2 has 1 Ge at 2.24 Å, 2 Cu at 2.33 and 2.36 Å and 2 Ba at 3.15 and 3.19 Å. The shortest Ba–Cu distance is 3.44 Å and Cu–Ge 3.67 Å.", "DFT ends in this structure both from the starting structure and from a learned potential's guess.", "Formation energy: −0.971 eV per atom, from bcc Ba (space group Im-3m), fcc Cu (space group Fm-3m), Ge (space group Fd-3m) and orthorhombic S₈ (space group Fddd).", "Magnetism: no moments survive from a start with parallel spins.", "Band gap (r²SCAN): 1.43 eV, direct, at Γ."], "on_the_method": {"caveats": ["It was published in P3₁, but has P3₁21 within 0.1 Å."]}}, "run_times": {"this_calculation": ["The learned potential PET-MAD, first guess at the structure, which DFT may not use (24 atoms): 11 s on 4 vCPUs (Intel Xeon).", "VASP, r²SCAN single point, 2 runs (24 atoms, 9 k-points, spin-polarised, light settings): 5.6 to 5.8 min each on 4 vCPUs (AMD EPYC).", "The learned potential PET-OMat, finite-difference Hessian to precondition DFT's relaxation, 3 runs (24 atoms): 9 to 16 s each on 4 vCPUs (AMD EPYC), summing to 34 s.", "VASP, r²SCAN relaxation, 3 runs (24 atoms): from 5.3 min (9 k-points, 4 steps) to 43 min (50 k-points, 9 steps) on 16 vCPUs, summing to 54 min.", "VASP, r²SCAN single point with band energies (24 atoms, 32 k-points, bands at 66 k-points): 14 min on 16 vCPUs (Intel Xeon).", "Together these used 19 vCPU-hours."]}}